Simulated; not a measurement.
{"formula": "Ca4FeAl5Si6O24(OH)2", "space_group": "Pm", "property": "orbital make-up of the electronic states", "method": {"name": "r²SCAN+U (U = 2.5 eV on Fe), with Löwdin's projections of the states", "program": "our DFT code", "known_error": "In our tests on eleven compounds of Cr to Ni, VASP's U, which acts on other orbitals than our DFT code's, gave the d states 1 to 9 points more of the valence edge, in one made the lowest empty state another band's, and moved the d states' centre up by up to 0.4 eV and the anion's p down by up to 0.6 in the five where those were compared, while another choice of orbitals often changes a share by 10 to 60% of itself."}, "notes": ["Our DFT code projects the states on free atoms' orbitals, made orthogonal by Löwdin's method, and our own script averages over energy, so counts and shares are approximate.", "A shell's centre is the mean energy of the middle 80% of its filled states, over all its element's atoms, and its marks are the means around their 10% and 90% points. Its count includes its share of the bonds, so a formally empty shell has one too.", "What a shell has below the lowest energy that is counted, as in the 2s bands of N, O and F, is left out, so its count can be short.", "Energies are from the valence-band top, and states are counted down to −12 eV. A shell may have gaps between its marks, so its centre is a mean and needn't be a level. Weight in a distant band can pull a mark far out, and the centre too.", "The U lowers the filled states of the shell that it acts on and raises the empty ones, so these figures depend on its size.", "The shares of the highest filled and the lowest empty state are means over any states that are degenerate with them. Those within 0.3 eV can differ, since a flatter band nearby can outweigh that state.", "The rest of the states lies in shells that aren't named, such as most elements' outer s, or in no orbital, as between the atoms. Most metals' empty p shells aren't projected on, so their neighbours' counts and shares take in part of that weight.", "The empty d shell of Ca is projected on for the shares, and not for the counts.", "The d shell of Ca is wide enough to take in part of the neighbours' states, so its weight in the filled states can be too high.", "The remaining notes are on the crystal's structure and ground state.", "In our tests on oxides, the gap in r²SCAN with a U missed measured ones by 0.5 eV on average, and was about as often too wide as too narrow.", "r²SCAN+U can choose the wrong magnetic order, or give one to a crystal that really has none."], "values": {"filled_shells": {"Fe 3d": {"electrons_per_atom": 5.6, "centre_eV": -5.67, "lower_mark_eV": -7.0, "upper_mark_eV": -1.8}, "Al 3p": {"electrons_per_atom": 0.7, "centre_eV": -4.49, "lower_mark_eV": -6.9, "upper_mark_eV": -2.2}, "H 1s": {"electrons_per_atom": 0.4, "centre_eV": -6.57, "lower_mark_eV": -8.0, "upper_mark_eV": -4.2}, "Si 3p": {"electrons_per_atom": 0.9, "centre_eV": -4.58, "lower_mark_eV": -6.7, "upper_mark_eV": -2.1}, "O 2p": {"electrons_per_atom": 5.2, "centre_eV": -2.92, "lower_mark_eV": -6.2, "upper_mark_eV": -0.9}}, "shares_within_0.3_eV_of_the_valence_band_top_percent": {"O 2p": 82, "Fe 3d": 13, "Si 3p": 1, "the rest": 4}, "shares_within_0.3_eV_of_the_conduction_band_bottom_percent": {"Fe 3d": 90, "O 2p": 8, "the rest": 1}, "shares_of_the_highest_filled_state_percent": {"O 2p": 80, "Fe 3d": 15, "Si 3p": 1, "the rest": 4}, "shares_of_the_lowest_empty_state_percent": {"Fe 3d": 92, "O 2p": 7, "Ca 3d": 1, "the rest": 1}}, "structure": {"cell": {"a": 8.893, "b": 5.611, "c": 10.14, "beta": 115.39}, "sites": [["Ca", "1a", 0, 0, 0], ["Ca", "1a", 0.1523, 0, 0.7313], ["Ca", "1b", 0.3715, 0.5, 0.5821], ["Ca", "1b", 0.5151, 0.5, 0.306], ["Fe", "1a", 0.0529, 0, 0.379], ["Al", "1b", 0.4726, 0.5, 0.9304], ["Al", "2c", 0.7582, 0.2503, 0.1542], ["Al", "2c", 0.7634, 0.2508, 0.6566], ["H", "1a", 0.8128, 0, 0.4784], ["H", "1b", 0.7099, 0.5, 0.8348], ["Si", "1a", 0.4208, 0, 0.1058], ["Si", "1a", 0.4472, 0, 0.4322], ["Si", "1a", 0.578, 0, 0.839], ["Si", "1b", 0.0855, 0.5, 0.8824], ["Si", "1b", 0.0988, 0.5, 0.2033], ["Si", "1b", 0.9431, 0.5, 0.4735], ["O", "1a", 0.2426, 0, 0.9751], ["O", "1a", 0.2887, 0, 0.4673], ["O", "1a", 0.3937, 0, 0.2563], ["O", "1a", 0.6985, 0, 0.7523], ["O", "1a", 0.7206, 0, 0.0117], ["O", "1a", 0.8074, 0, 0.2843], ["O", "1a", 0.8424, 0, 0.5827], ["O", "1b", 0.1335, 0.5, 0.0573], ["O", "1b", 0.251, 0.5, 0.8583], ["O", "1b", 0.2744, 0.5, 0.338], ["O", "1b", 0.6836, 0.5, 0.7311], ["O", "1b", 0.7021, 0.5, 0.0234], ["O", "1b", 0.8012, 0.5, 0.3001], ["O", "1b", 0.8252, 0.5, 0.5609], ["O", "2c", 0.0643, 0.2684, 0.5132], ["O", "2c", 0.4619, 0.2375, 0.8052], ["O", "2c", 0.5235, 0.2472, 0.1088], ["O", "2c", 0.5565, 0.2383, 0.4979], ["O", "2c", 0.9726, 0.2645, 0.8131], ["O", "2c", 0.9914, 0.2562, 0.1949]], "relaxed_in": "r²SCAN+U (U = 2.5 eV on Fe)", "starting_structure": "a calculated one from the Materials Project"}, "ground_state": {"method": "r²SCAN+U", "program": "our DFT code", "energy_above_hull_meV_per_atom": 2, "magnetic_order": "antiferromagnetic"}, "run_times": {"this_property": ["Our DFT code, r²SCAN+U single point with density of states, 2 runs (88 atoms, 3×3×3 k-mesh, 210-point k-mesh for the density of states, spin-polarised): 32 to 44 min each on 16 vCPUs (Intel Xeon).", "Of these, the runs added for the analysis of the shells (methods run: r²SCAN+U) used 8.6 vCPU-hours.", "Of these, the runs added for the analysis of the band edges (methods run: r²SCAN+U) used 12 vCPU-hours.", "A calculation may also rest on runs that weren't added for it."]}}